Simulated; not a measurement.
{"formula": "Cs4Au6Se5", "space_group": "P31m", "property": "Bader charges", "method": {"name": "r²SCAN+rVV10, with Bader's analysis of the density", "program": "our DFT code", "known_error": "In our tests on over 100 crystals, our DFT code's and VASP's mean charges of an element differed by 0.01 e in the median, and by about 0.3 e at most, in perchlorates, where our DFT code's match a calculation with all the electrons."}, "notes": ["Sites are numbered by element in the order of the structure's list, and are given only where an element's atoms differ by 0.05 e or more.", "A Bader charge is not an oxidation state: in a salt it's usually smaller, and in an alloy it also counts how the atoms share the space.", "Our own script averages the atoms' charges, and gives any maximum of the density on a bond between two like atoms of a non-metal or metalloid to those atoms.", "The values leave out spin–orbit coupling.", "The remaining notes are on the crystal's structure and ground state.", "The gap in r²SCAN+rVV10 is typically 20 to 30% too narrow, by our tests.", "With spin–orbit coupling a gap in r²SCAN+rVV10 is usually too narrow, so it needn't be nearer the real one than the gap without."], "values": {"mean_charges_e": {"Cs": 0.81, "Au": -0.14, "Se": -0.48}, "charges_of_unlike_sites_e": {"Se1": -0.33, "Se2": -0.58}, "mean_basin_volumes_Å3": {"Cs": 37.7, "Au": 31.9, "Se": 32.1}}, "structure": {"cell": {"a": 10.563, "c": 5.198}, "sites": [["Cs", "1a", 0, 0, 0], ["Cs", "3c", 0.398, 0, 0.3135], ["Au", "6d", 0.1684, 0.7147, 0.7819], ["Se", "2b", "1/3", "2/3", 1.036], ["Se", "3c", 0.7498, 0, 0.5139]], "relaxed_in": "r²SCAN+rVV10", "starting_structure": "a calculated one, made by putting other elements into a structure from the Materials Project or the Crystallography Open Database and relaxing it with the learned potential PET-OMat"}, "ground_state": {"method": "r²SCAN+rVV10", "program": "our DFT code", "energy_above_hull_meV_per_atom": 3, "magnetic_order": "none"}, "run_times": {"this_property": ["Our DFT code, r²SCAN+rVV10 single point with Bader charges (15 atoms, 112 k-points): 30 s on 16 vCPUs (Intel Xeon)."]}}